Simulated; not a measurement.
{"formula": "C7H8O2S", "space_group": "P2_1/c", "property": "spin–orbit splittings at the band edges", "method": {"name": "r²SCAN with spin–orbit coupling", "program": "dft", "known_error": "In our tests on 11 semiconductors with no atom heavier than tellurium, r²SCAN's split-off energies were typically 5% under the measured ones (in Carrier and Wei, arXiv:cond-mat/0403409), while its gaps are usually too narrow, and its spin splittings have had only one test against measurement (Sakano et al., arXiv:1205.3005)."}, "notes": ["The bands, and so the gap, were made self-consistent with spin–orbit coupling, with no atom moved.", "The crystal has an inversion, which with time reversal keeps every level twofold, so no band's spins are split.", "Coordinates of k are in the reciprocal axes of the conventional cell.", "The remaining notes are on the crystal's structure and ground state.", "In a crystal of molecules, the gap in r²SCAN+rVV10 was typically 35 to 45% narrower than by G₀W₀ in our tests."], "structure": {"cell": {"a": 7.989, "b": 8.964, "c": 10.316, "beta": 111.83}, "sites": [["C", "4e", 0.0305, 0.238, 0.1234], ["C", "4e", 0.291, 0.6344, 0.7587], ["C", "4e", 0.3089, 0.7489, 0.8543], ["C", "4e", 0.3822, 0.1838, 0.5196], ["C", "4e", 0.3981, 0.069, 0.614], ["C", "4e", 0.4388, 0.5441, 0.7756], ["C", "4e", 0.4706, 0.7255, 0.4654], ["H", "4e", 0.0783, 0.1697, 0.6965], ["H", "4e", 0.0345, 0.72, 0.9828], ["H", "4e", 0.1401, 0.1625, 0.1292], ["H", "4e", 0.1642, 0.6168, 0.6721], ["H", "4e", 0.2546, 0.2031, 0.4349], ["H", "4e", 0.2824, -0.0011, 0.6017], ["H", "4e", 0.427, 0.0451, 0.2017], ["H", "4e", 0.4816, 0.6348, 0.5373], ["O", "4e", 0.04, 0.599, 0.1815], ["O", "4e", 0.1842, 0.5066, 0.4249], ["S", "4e", 0.1234, 0.6317, 0.3296]], "relaxed_in": "r²SCAN+rVV10", "starting_structure": "a measured one from the Crystallography Open Database"}, "values": {"r²SCAN_gap_without_the_coupling_eV": 4.45, "r²SCAN_gap_with_the_coupling_eV": 4.45, "valence_top_at": "near k = (0.42, 0, −0.08)", "conduction_bottom_at": "Γ", "valence_spin_splitting_meV": 0, "valence_spin_splitting_coefficient_α_eV_Å": 0, "conduction_spin_splitting_meV": 0, "conduction_spin_splitting_coefficient_α_eV_Å": 0}, "ground_state": {"method": "r²SCAN+rVV10", "program": "dft", "energy_above_hull_meV_per_atom": 194, "magnetic_order": "none"}, "notes_on_the_results": {"notes": ["Without the coupling, neither edge is a threefold level that lies clear of the other bands, so no split-off energy is given.", "The remaining notes are on the crystal's structure and ground state.", "Its volume ends 8% smaller than in the measured structure from which it began. The calculation leaves out thermal and zero-point expansion."]}, "run_times": {"this_property": ["r²SCAN single point, 2 runs (72 atoms): 5 s (16 k-points) and 13 s (60 k-points) on 16 vCPUs (AMD EPYC).", "r²SCAN single point with band energies, 2 runs (72 atoms, 16 k-points): 10 s (bands at 19 k-points) and 21 s (bands at 51 k-points) on 16 vCPUs (AMD EPYC).", "r²SCAN+SOC single point with band energies (72 atoms, 16 k-points, with a search for the band edges over many further k-points): 22 s on 16 vCPUs (AMD EPYC).", "Together these used 19 vCPU-minutes."]}}